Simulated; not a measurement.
{"formula": "GePO3F", "space_group": "P2_1/c", "property": "electronic permittivity and Born charges", "method": {"name": "HSE06 perturbation theory, with the ions held, on the structure from r²SCAN+rVV10", "program": "dft", "known_error": "In our tests of HSE06 on 19 crystals without moments, the electronic permittivity was typically 2% from the measured one, and at worst 35% too low."}, "notes": ["The indices and the reflectance, at normal incidence, hold well below the gap and above the vibrations, and the polarisability is by Clausius and Mossotti's relation. A single permittivity is a mean over directions, and the single index and the reflectance follow from the mean electronic permittivity. The principal indices are listed lowest first, and the birefringence is their spread.", "Tensors have x along a and y in the plane of a and b, and a Born tensor is that of the atom at its site's listed position, with a row for each direction of the field. An element's sites are numbered in the structure's order.", "The structure's stability wasn't tested in HSE06.", "The remaining notes are on the crystal's structure and ground state.", "The gap in r²SCAN+rVV10 is typically 20 to 30% too narrow, by our tests."], "structure": {"cell": {"a": 4.5, "b": 12.411, "c": 6.158, "beta": 100.85}, "sites": [["Ge", "4e", -0.0003, 0.133, 0.2981], ["P", "4e", 0.4044, 0.6485, 0.8403], ["O", "4e", 0.2135, 0.7317, 0.6985], ["O", "4e", 0.2344, 0.5812, 0.9838], ["O", "4e", 0.2976, 0.1944, 0.5375], ["F", "4e", 0.4883, 0.5675, 0.6695]], "relaxed_in": "r²SCAN+rVV10", "starting_structure": "a guess, made by putting other elements into another crystal's structure, and relaxing or resizing it with learned potentials"}, "values": {"electronic_permittivity": 2.76, "refractive_index": 1.66, "principal_refractive_indices": [1.631, 1.645, 1.704], "birefringence": 0.072, "reflectance_below_the_gap": 0.062, "electronic_polarisability_Å3_per_formula_unit": 7.44, "electronic_permittivity_tensor": [[2.85, 0, 0.1], [0, 2.71, 0], [0.1, 0, 2.72]], "born_charges_e": [{"site": "Ge", "mean": 2.59, "tensor": [[2.69, -0.03, 0.02], [-0.22, 2.53, -0.12], [0.02, -0.36, 2.56]]}, {"site": "P", "mean": 3.85, "tensor": [[4.34, 0.59, 0.42], [-0.33, 3.44, -0.6], [0.47, -0.49, 3.78]]}, {"site": "O1", "mean": -1.86, "tensor": [[-1.6, 0.91, -0.32], [0.99, -2.43, 0.62], [-0.56, 0.93, -1.55]]}, {"site": "O2", "mean": -1.79, "tensor": [[-2.13, -0.36, 1.0], [-0.07, -1.48, -0.05], [0.86, 0.18, -1.77]]}, {"site": "O3", "mean": -1.78, "tensor": [[-2.44, 0.12, -1.29], [-0.03, -0.98, -0.33], [-0.94, -0.3, -1.93]]}, {"site": "F", "mean": -1.01, "tensor": [[-0.86, 0.18, 0.17], [0.34, -1.08, -0.35], [0.16, -0.28, -1.09]]}]}, "ground_state": {"method": "r²SCAN+rVV10", "program": "dft", "energy_above_hull_meV_per_atom": 0, "magnetic_order": "none"}, "notes_on_the_results": {"notes": ["Light that passes straight through the layers has indices of 1.631 and 1.704, which differ by 0.072."]}, "run_times": {"this_property": ["HSE06 single point (24 atoms, 10 k-points): 19 s on 16 vCPUs (AMD EPYC).", "HSE06 DFPT permittivity and Born charges with their ground state (24 atoms, 10 k-points, further k-points of its own for the field's response): 77 s on 16 vCPUs (AMD EPYC).", "Together these used 26 vCPU-minutes."]}}